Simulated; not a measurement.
{"formula": "ZnCoON", "space_group": "P4/nmm", "property": "effective masses", "method": {"name": "r²SCAN without spin–orbit coupling or phonons, as the bare bands' conductivity masses, averaged over each edge's carriers at 300 K", "program": "The DFT code and BoltzTraP2 26.3.1", "known_error": "We have no test on magnets, whose masses depend strongly on the functional."}, "notes": ["A carrier's mass is the harmonic mean over directions.", "The distance to the next band is the least at one k-point, among the states within 0.1 eV of the edge.", "The masses are averaged over magnetic domains.", "The moments are held in their order, which a real crystal may have lost at 300 K. Another order, even of nearly the same energy, can halve or double a heavy mass.", "The remaining notes are on the crystal's structure and ground state.", "r²SCAN can choose the wrong magnetic order, or give one to a crystal that really has none."], "caution": "Some of these results are doubtful; see the notes after them.", "structure": {"origin_choice": 2, "cell": {"a": 3.719, "c": 6.844}, "sites": [["Zn", "2a", 0.75, 0.25, 0], ["Co", "2c", 0.25, 0.25, 0.3964], ["O", "2b", 0.75, 0.25, 0.5], ["N", "2c", 0.25, 0.25, 0.1281]], "relaxed_in": "r²SCAN", "starting_structure": "a calculated one from the Open Quantum Materials Database"}, "values": {"electron_mass_mₑ": 2.8, "electron_masses_by_direction_mₑ": {"in the ab plane": 2.0, "along c": 11}, "electron_density_of_states_mass_mₑ": 4.3, "effective_density_of_conduction_states_at_300_K_per_cm3": 2.2e+20, "distance_to_the_next_conduction_band_of_its_spin_eV": 0.0, "hole_mass_mₑ": 1.3, "hole_masses_by_direction_mₑ": {"in the ab plane": 0.88, "along c": 17}, "hole_density_of_states_mass_mₑ": 3.2, "effective_density_of_valence_states_at_300_K_per_cm3": 1.4e+20, "distance_to_the_next_valence_band_of_its_spin_eV": 0.17}, "ground_state": {"method": "r²SCAN", "program": "dft", "energy_above_hull_meV_per_atom": 366, "magnetic_order": "antiferromagnetic", "kind_of_order_is_decided_in_this_method": false}, "notes_on_the_results": {"notes": ["The gap of these bands, 0.79 eV, is well under HSE06's, 2.31, but HSE06 can overstate the gaps of such compounds, so either may be the nearer.", "The magnetic cell is twice as large as the crystal's primitive cell. That folds the bands, so the next band can be the same one, brought from another wavevector.", "The remaining notes are on the crystal's structure and ground state.", "The magnetic order is undecided, since the states that were compared may fill their orbitals differently.", "Without a U, the gap in r²SCAN of a compound with moments on an open d shell can be several times too narrow."]}, "run_times": {"this_property": ["r²SCAN single point with band energies, 5 runs (16 atoms, 200 k-points, spin-polarised): from 18 s (bands at 278 k-points) to 28 s (bands at 320 k-points) on 16 vCPUs (AMD EPYC), summing to 1.9 min.", "BoltzTraP2, band interpolation and Boltzmann transport (16 atoms, 16 bands, 557 irreducible k-points): 10 s on 4 vCPUs (AMD EPYC).", "Together these used 31 vCPU-minutes."]}}